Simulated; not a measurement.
{"formula": "Pt5InGa", "space_group": "P4/mmm", "property": "Bader charges", "method": {"name": "r²SCAN, with Bader's analysis of the density", "program": "our DFT code", "known_error": "In our tests on over 100 crystals, our DFT code's and VASP's mean charges of an element differed by 0.01 e in the median, and by about 0.3 e at most, in perchlorates, where our DFT code's match a calculation with all the electrons."}, "notes": ["A Bader charge is not an oxidation state: in a salt it's usually smaller, and in an alloy it also counts how the atoms share the space.", "Our own script averages the atoms' charges, and gives any maximum of the density on a bond between two like atoms of a non-metal or metalloid to those atoms.", "Electrons between the atoms, as in an electride, count as an atom's unless the density has a maximum there.", "The values leave out spin–orbit coupling."], "structure": {"cell": {"a": 3.981, "c": 7.238}, "sites": [["Pt", "1a", 0, 0, 0], ["Pt", "4i", 0, 0.5, 0.2835], ["In", "1c", 0.5, 0.5, 0], ["Ga", "1b", 0, 0, 0.5]], "relaxed_in": "r²SCAN", "starting_structure": "a calculated one from the Alexandria database"}, "values": {"mean_charges_e": {"Pt": -0.41, "In": 1.18, "Ga": 0.88}, "mean_basin_volumes_Å3": {"Pt": 18.4, "In": 12.7, "Ga": 10.0}}, "ground_state": {"method": "r²SCAN", "program": "our DFT code", "energy_above_hull_meV_per_atom": 66, "magnetic_order": "none"}, "run_times": {"this_property": ["Our DFT code, r²SCAN single point with Bader charges (7 atoms, 810 k-points): 22 s on 4 vCPUs (AMD EPYC)."]}}